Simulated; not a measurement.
{"formula": "HgZnSe2", "space_group": "Pmn2_1", "property": "band gap under pressure", "method": {"name": "r²SCAN+rVV10, from cells of slightly less and more volume with the shape and atoms relaxed, at 0 K", "program": "dft", "known_error": "In our tests of r²SCAN on nine mostly stiff crystals without moments, the gap's dE/d ln V was on average 1.0 eV from the measured one and its dE/dP 7 meV per GPa, though a soft crystal's error per GPa can be many times that."}, "notes": ["The slopes leave out spin–orbit coupling, which can change them."], "caution": "The crystal's structure or ground state is in some doubt; see the notes after the results.", "values": {"gap_slope_with_pressure_meV_per_GPa": 37.6, "gap_slope_with_log_volume_eV": -2.21, "least_direct_gap_slope_with_log_volume_eV": -2.21, "hydrostatic_bulk_modulus_GPa": 58.9}, "structure": {"cell": {"a": 4.126, "b": 7.275, "c": 6.785}, "sites": [["Hg", "2a", 0, 0.0999, 0], ["Zn", "2a", 0, 0.4208, 0.4967], ["Se", "2a", 0, 0.1036, 0.6089], ["Se", "2a", 0, 0.4406, 0.134]], "relaxed_in": "r²SCAN+rVV10", "starting_structure": "a calculated one from the Alexandria database"}, "ground_state": {"method": "r²SCAN+rVV10", "program": "dft", "energy_above_hull_meV_per_atom": 33, "band_gap_eV": 0.33, "band_gap_with_spin_orbit_eV": 0.28, "magnetic_order": "none"}, "notes_on_the_results": {"notes": ["With 1% less and more volume (steps of 0.01 in ln V), and the shape and atoms relaxed, the pressure changes by +0.60 and −0.58 GPa, which is a bulk modulus of 58.9 GPa. Each 1% of volume changes a by 0.38%, b by 0.29% and c by 0.33%.", "The r²SCAN+rVV10 gap changes by +22 meV when squeezed and by −22 meV when stretched, so dE/d ln V is −2.21 eV and dE/dP is 37.6 meV per GPa.", "The gap stays direct, so the least direct gap has nearly the same slope.", "The remaining notes are on the crystal's structure and ground state.", "Another structure of this formula, one from Alexandria in space group I-42d, lies 17 meV per atom below the crystal.", "In r²SCAN+rVV10, a gap as narrow as this crystal's is often half the real one, or less."]}, "run_times": {"this_property": ["r²SCAN+rVV10 relaxation in a fixed cell, 6 runs (8 atoms, 180 k-points): from 6 s (1 step) to 24 s (5 steps) on 16 vCPUs (AMD EPYC), summing to 94 s.", "r²SCAN+rVV10 single point with band energies, 3 runs (8 atoms, bands at 54 k-points): from 24 s (128 k-points) to 26 s (120 k-points) on 4 vCPUs (AMD EPYC), summing to 75 s.", "Together these used 30 vCPU-minutes."]}}